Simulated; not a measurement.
{"formula": "Sr8Rh5", "space_group": "Pm-3m", "property": "surface energy and work function", "of": {"face": "(1 1 1)", "terminations": ["Rh, with 4 Sr at 1.05 Å beneath it as cut", "4 Sr, with 4 Rh at 1.05 Å beneath it as cut"]}, "method": {"name": "r²SCAN on a slab", "program": "dft", "known_error": "In our r²SCAN tests, work functions were 0.2 eV too low on average and up to 0.7 (37 faces of 16 crystals), and five elements' mean surface energies within 21% of measurement; compounds' are untested."}, "notes": ["The surface stress is rough: in our test on one face of a metal, it went from 0.8 to 1.9 N/m with the mesh and the thickness.", "The cut breaks 13.2 Sr–Rh (3.12 to 3.16 Å), 13.2 Sr–Sr (3.60 to 3.65 Å) and 3.3 Rh–Rh (3.63 Å) bonds per nm², for the two new faces together.", "The slab's two sides differ, so its energy and stress are their means, and any pair of numbers is in the order of the terminations.", "The slab is bare and stoichiometric. A learned potential (PET-OMat) chose its cut and starting positions, from which r²SCAN relaxed it, with its middle held. A reconstruction may have been missed, and no other thickness was tried."], "values": {"mean_surface_energy_J_per_m2": 0.55, "work_function_eV": [2.53, 2.33], "mean_tensile_surface_stress_averaged_over_directions_N_per_m": 1.8, "outer_atoms_move_out_from_slab_middle_A": [{"Rh": -0.93}, {"Sr": {"least": 0.06, "greatest": 0.17}}]}, "structure": {"cell": {"a": 7.251}, "sites": [["Sr", "8g", 0.2517, 0.2517, 0.2517], ["Rh", "1a", 0, 0, 0], ["Rh", "1b", 0.5, 0.5, 0.5], ["Rh", "3c", 0, 0.5, 0.5]], "relaxed_in": "r²SCAN", "starting_structure": "a calculated one from the Materials Project", "slab": {"atoms": 39, "thickness_A": 12.6, "surface_cell": {"a": 10.26, "b": 10.26, "gamma": 60.0}}}, "ground_state": {"method": "r²SCAN", "program": "dft", "energy_above_hull_meV_per_atom": 113, "magnetic_order": "none"}, "notes_on_the_results": {"notes": ["Another cut of this face gives 0.52 J/m²."]}, "run_times": {"this_property": ["The learned potential PET-OMat, first guess at the structure, which DFT may not use (13 atoms): 9 s on 4 vCPUs (Intel Xeon).", "The learned potential PET-OMat, screening and relaxations of candidate slabs, 3 runs (at most 112 atoms): from 82 s (1 face) to 9.2 min (8 faces) on 16 vCPUs, summing to 13 min.", "r²SCAN relaxation in a fixed cell, 8 runs (cell with vacuum): from 32 s (26 atoms, 25 k-points, 4 steps) to 3.1 min (78 atoms, 12 k-points, 6 steps) on 16 vCPUs, summing to 10 min.", "r²SCAN single point, 10 runs: from 21 s (26 atoms, 64 k-points, cell with vacuum) to 2.5 min (78 atoms, 24 k-points, cell with vacuum) on 16 vCPUs (AMD EPYC), summing to 12 min.", "r²SCAN single point, 3 runs (13 atoms): from 67 s (576 k-points) to 2.5 min (624 k-points) on 4 vCPUs (AMD EPYC), summing to 5.7 min.", "Together these used 9.7 vCPU-hours.", "These runs were for 8 cuts of its faces together."]}}